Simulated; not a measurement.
{"series": "Hf0.5Zr0.5O2 with n Ca on cation sites and n anion vacancies, in a cell of 32 formula units, stress-free", "what_changes": "the number n", "about": "These values are gathered from the members' own records, and the series may have further members that aren't given here. A pair of members is compared in the methods that have both. The methods disagree on it if two put it in opposite orders, each by more than any stated margin, and it's otherwise too close to tell if one is within that margin. Signs are counted likewise. A percentage is null where the mean size is within the margin. Agreement between methods doesn't show that they're right.", "quantities": [{"quantity": "the monoclinic (P2₁/c) phase's energy over the polar phase's, in meV per formula unit", "methods_and_checks": ["DFT, from structures that the learned potential PET-MAD proposed. Each semilocal functional has its own relaxations, and any other method is a single point on those of r²SCAN+rVV10. The nearest checks against measurements follow, for r²SCAN+rVV10. The tetragonal phase's energy over the monoclinic's at 0 K, against the heats of that change in hot HfO2 and ZrO2: 28% too high on 2 values (mark 30%); the change is 98% off. This missed our marks. Whether the dopants with which one lab found a high remanent polarisation (Y, La, Sr, Ba, Nd, Sm and Er) favour polar over monoclinic HfO2, at 6.25%, more than those with a low one (Al, Ga, In, Mg, Co and Ni): 42 of 42 pairs go the right way. This met our marks. The order within either group wasn't tested. Which way HfO2's phases move with more Y, Sr, Ba, Mg or Ce, against experiment: 5 of 6 go the right way. This met our marks. The wrong one is Mg's."], "members": [{"member": "n = 0 (Hf16Zr16O64)", "r²SCAN+rVV10": -38.9, "r²SCAN": -55.7, "PBEsol": -56.4, "LDA": -44.2, "HSE06": -65.6}, {"member": "n = 1 (Zr16Hf15CaO63)", "r²SCAN+rVV10": -32.0, "r²SCAN": -48.5, "PBEsol": -49.1, "LDA": -36.7, "HSE06": -59.7}, {"member": "n = 2 (Hf15Zr15Ca2O62)", "r²SCAN": -40.8, "PBEsol": -41.7, "LDA": -29.4, "HSE06": -53.0}, {"member": "n = 3 (Zr15Hf14Ca3O61)", "note": "The polar phase isn't kept in LDA. Its own record lists a doubt. Of two searches for the stress-free polar phase, before any neutral vacancy was added, the less distorted cell was kept, which lay 24% of the way to another phase or variant. The other, at 41%, was 36 meV per formula unit lower in r²SCAN+rVV10.", "r²SCAN": -54.3, "PBEsol": -53.5, "HSE06": -67.3}]}, {"quantity": "the tetragonal (P4₂/nmc) phase's energy over the polar phase's, in meV per formula unit", "methods_and_checks": ["DFT, from structures that the learned potential PET-MAD proposed. Each semilocal functional has its own relaxations, and any other method is a single point on those of r²SCAN+rVV10. The nearest checks against measurements follow, for r²SCAN+rVV10. The tetragonal phase's energy over the monoclinic's at 0 K, against the heats of that change in hot HfO2 and ZrO2: 28% too high on 2 values (mark 30%); the change is 98% off. This missed our marks. Whether the dopants with which one lab found a high remanent polarisation (Y, La, Sr, Ba, Nd, Sm and Er) favour polar over monoclinic HfO2, at 6.25%, more than those with a low one (Al, Ga, In, Mg, Co and Ni): 42 of 42 pairs go the right way. This met our marks. The order within either group wasn't tested. Which way HfO2's phases move with more Y, Sr, Ba, Mg or Ce, against experiment: 5 of 6 go the right way. This met our marks. The wrong one is Mg's."], "members": [{"member": "n = 0 (Hf16Zr16O64)", "r²SCAN+rVV10": 53.9, "r²SCAN": 56.4, "PBEsol": 50.5, "LDA": 39.2, "HSE06": 54.2}, {"member": "n = 1 (Zr16Hf15CaO63)", "r²SCAN+rVV10": 35.3, "r²SCAN": 39.1, "PBEsol": 33.5, "LDA": 20.0, "HSE06": 37.4}, {"member": "n = 2 (Hf15Zr15Ca2O62)", "note": "Its own record lists a doubt. The cell that is listed as tetragonal is so only on average. It has distorted with the cell's own period, and only 49% of the Hf and Zr that could have eight bonds keep them. An undistorted tetragonal phase would lie higher.", "r²SCAN": -16.2, "PBEsol": -19.0, "LDA": -29.4, "HSE06": -18.0}, {"member": "n = 3 (Zr15Hf14Ca3O61)", "note": "The polar phase isn't kept in LDA. In r²SCAN+rVV10 the tetragonal cell is nearer to the cubic phase than to the tetragonal one. Its own record lists a doubt. Of two searches for the stress-free polar phase, before any neutral vacancy was added, the less distorted cell was kept, which lay 24% of the way to another phase or variant. The other, at 41%, was 36 meV per formula unit lower in r²SCAN+rVV10. The cell that is listed as tetragonal is so only on average. It has distorted with the cell's own period, and only 28% of the Hf and Zr that could have eight bonds keep them. An undistorted tetragonal phase would lie higher.", "r²SCAN": -75.8, "PBEsol": -77.0, "HSE06": -77.9}]}, {"quantity": "the polar phase's gap, in eV", "methods_and_checks": ["DFT, from structures that the learned potential PET-MAD proposed. Each semilocal functional has its own relaxations, and any other method is a single point on those of r²SCAN+rVV10. The gap counts a defect's level. The nearest checks against measurements follow. The HSE06 gap, against a film of Hf0.5Zr0.5O2: 6% too high on 1 value (mark 10%). This met our marks."], "members": [{"member": "n = 0 (Hf16Zr16O64)", "r²SCAN+rVV10": 4.58, "r²SCAN": 4.58, "PBEsol": 4.03, "LDA": 4.05, "HSE06": 5.72}, {"member": "n = 1 (Zr16Hf15CaO63)", "r²SCAN+rVV10": 3.96, "r²SCAN": 4.04, "PBEsol": 3.56, "LDA": 3.53, "HSE06": 5.11}, {"member": "n = 2 (Hf15Zr15Ca2O62)", "r²SCAN+rVV10": 3.95, "r²SCAN": 4.03, "PBEsol": 3.55, "LDA": 3.52, "HSE06": 5.09}, {"member": "n = 3 (Zr15Hf14Ca3O61)", "note": "The polar phase isn't kept in LDA. Its own record lists a doubt. Of two searches for the stress-free polar phase, before any neutral vacancy was added, the less distorted cell was kept, which lay 24% of the way to another phase or variant. The other, at 41%, was 36 meV per formula unit lower in r²SCAN+rVV10.", "r²SCAN+rVV10": 4.1, "r²SCAN": 4.15, "PBEsol": 3.65, "HSE06": 5.22}], "agreement": {"margin": 0.03, "all methods": {"on_each_member's_sign": {"agree": 4, "disagree": 0}, "on_each_pair's_order": {"agree": 5, "disagree": 0, "too_close_to_tell": 1}}, "r²SCAN against r²SCAN+rVV10": {"on_each_member's_sign": {"agree": 4, "disagree": 0}, "on_each_pair's_order": {"agree": 5, "disagree": 0, "too_close_to_tell": 1}, "mean_difference": 0.0525, "mean_absolute_difference_as_percent_of_the_mean_size": 1.3, "mean_absolute_difference_in_changes_between_members_as_percent_of_their_mean_size": 13.3}, "PBEsol against r²SCAN+rVV10": {"on_each_member's_sign": {"agree": 4, "disagree": 0}, "on_each_pair's_order": {"agree": 5, "disagree": 0, "too_close_to_tell": 1}, "mean_difference": -0.45, "mean_absolute_difference_as_percent_of_the_mean_size": 10.8, "mean_absolute_difference_in_changes_between_members_as_percent_of_their_mean_size": 24.6}, "HSE06 against r²SCAN+rVV10": {"on_each_member's_sign": {"agree": 4, "disagree": 0}, "on_each_pair's_order": {"agree": 5, "disagree": 0, "too_close_to_tell": 1}, "mean_difference": 1.14, "mean_absolute_difference_as_percent_of_the_mean_size": 27.4, "mean_absolute_difference_in_changes_between_members_as_percent_of_their_mean_size": 4.4}, "LDA against r²SCAN+rVV10": {"on_each_member's_sign": {"agree": 3, "disagree": 0}, "on_each_pair's_order": {"agree": 2, "disagree": 0, "too_close_to_tell": 1}, "mean_difference": -0.463, "mean_absolute_difference_as_percent_of_the_mean_size": 11.1, "mean_absolute_difference_in_changes_between_members_as_percent_of_their_mean_size": 15.9}}}, {"quantity": "the barrier to uniform reversal by the tetragonal structure, in meV per formula unit", "methods_and_checks": ["DFT, from structures that the learned potential PET-MAD proposed. Each semilocal functional has its own relaxations, and any other method is a single point on those of r²SCAN+rVV10. A barrier is its top over the starting state, so it leaves out the larger climb from any lower structure on the way. Barriers have no measured values. The nearest checks against measurements follow, for r²SCAN+rVV10. The steepest slope of a uniform reversal's energy against its polarisation, on the route where it's least, against the coercive fields along c of (111) HfO2 films with Ce, Y or Zr: 7.7 times as large on 5 values (mark 50%). This missed our marks. Films switch by nuclei and moving walls."], "members": [{"member": "n = 0 (Hf16Zr16O64)", "r²SCAN+rVV10": 62.2, "r²SCAN": 61.1, "PBEsol": 59.2, "LDA": 56.9, "HSE06": 59.4}, {"member": "n = 1 (Zr16Hf15CaO63)", "r²SCAN+rVV10": 48.4, "r²SCAN": 48.1, "PBEsol": 46.2, "LDA": 42.7, "HSE06": 46.1}, {"member": "n = 2 (Hf15Zr15Ca2O62)", "r²SCAN+rVV10": 46.2, "r²SCAN": 46.5, "PBEsol": 43.5, "LDA": 39.7, "HSE06": 45.0}, {"member": "n = 3 (Zr15Hf14Ca3O61)", "note": "No value, as the reversed state relaxed to a structure nearer to the cubic phase."}], "agreement": {"margin": 2.0, "all methods": {"on_each_member's_sign": {"agree": 3, "disagree": 0}, "on_each_pair's_order": {"agree": 2, "disagree": 0, "too_close_to_tell": 1}}, "r²SCAN against r²SCAN+rVV10": {"on_each_member's_sign": {"agree": 3, "disagree": 0}, "on_each_pair's_order": {"agree": 2, "disagree": 0, "too_close_to_tell": 1}, "mean_difference": -0.367, "mean_absolute_difference_as_percent_of_the_mean_size": 1.1, "mean_absolute_difference_in_changes_between_members_as_percent_of_their_mean_size": 8.7}, "PBEsol against r²SCAN+rVV10": {"on_each_member's_sign": {"agree": 3, "disagree": 0}, "on_each_pair's_order": {"agree": 3, "disagree": 0}, "mean_difference": -2.63, "mean_absolute_difference_as_percent_of_the_mean_size": 5.0, "mean_absolute_difference_in_changes_between_members_as_percent_of_their_mean_size": 5.0}, "LDA against r²SCAN+rVV10": {"on_each_member's_sign": {"agree": 3, "disagree": 0}, "on_each_pair's_order": {"agree": 3, "disagree": 0}, "mean_difference": -5.83, "mean_absolute_difference_as_percent_of_the_mean_size": 11.2, "mean_absolute_difference_in_changes_between_members_as_percent_of_their_mean_size": 7.5}, "HSE06 against r²SCAN+rVV10": {"on_each_member's_sign": {"agree": 3, "disagree": 0}, "on_each_pair's_order": {"agree": 2, "disagree": 0, "too_close_to_tell": 1}, "mean_difference": -2.1, "mean_absolute_difference_as_percent_of_the_mean_size": 4.0, "mean_absolute_difference_in_changes_between_members_as_percent_of_their_mean_size": 10.0}}}, {"quantity": "the barrier to uniform reversal across the cation planes, in meV per formula unit", "methods_and_checks": ["DFT, from structures that the learned potential PET-MAD proposed. Each semilocal functional has its own relaxations, and any other method is a single point on those of r²SCAN+rVV10. A barrier is its top over the starting state, so it leaves out the larger climb from any lower structure on the way. Barriers have no measured values. The nearest checks against measurements follow, for r²SCAN+rVV10. The steepest slope of a uniform reversal's energy against its polarisation, on the route where it's least, against the coercive fields along c of (111) HfO2 films with Ce, Y or Zr: 7.7 times as large on 5 values (mark 50%). This missed our marks. Films switch by nuclei and moving walls."], "members": [{"member": "n = 0 (Hf16Zr16O64)", "r²SCAN+rVV10": 148.2, "r²SCAN": 161.8, "PBEsol": 152.4, "LDA": 148.3, "HSE06": 181.5}, {"member": "n = 1 (Zr16Hf15CaO63)", "r²SCAN+rVV10": 149.7, "r²SCAN": 161.6, "PBEsol": 152.1, "LDA": 149.7, "HSE06": 179.5}, {"member": "n = 2 (Hf15Zr15Ca2O62)", "r²SCAN+rVV10": 142.1, "r²SCAN": 151.2, "PBEsol": 142.2, "LDA": 142.4, "HSE06": 166.7}, {"member": "n = 3 (Zr15Hf14Ca3O61)", "note": "The polar phase isn't kept in LDA. Its own record lists a doubt. Of two searches for the stress-free polar phase, before any neutral vacancy was added, the less distorted cell was kept, which lay 24% of the way to another phase or variant. The other, at 41%, was 36 meV per formula unit lower in r²SCAN+rVV10.", "r²SCAN+rVV10": 129.1, "r²SCAN": 133.9, "PBEsol": 125.4, "HSE06": 144.6}], "agreement": {"margin": 2.0, "all methods": {"on_each_member's_sign": {"agree": 4, "disagree": 0}, "on_each_pair's_order": {"agree": 5, "disagree": 0, "too_close_to_tell": 1}}, "r²SCAN against r²SCAN+rVV10": {"on_each_member's_sign": {"agree": 4, "disagree": 0}, "on_each_pair's_order": {"agree": 5, "disagree": 0, "too_close_to_tell": 1}, "mean_difference": 9.85, "mean_absolute_difference_as_percent_of_the_mean_size": 6.9, "mean_absolute_difference_in_changes_between_members_as_percent_of_their_mean_size": 43.0}, "PBEsol against r²SCAN+rVV10": {"on_each_member's_sign": {"agree": 4, "disagree": 0}, "on_each_pair's_order": {"agree": 5, "disagree": 0, "too_close_to_tell": 1}, "mean_difference": 0.75, "mean_absolute_difference_as_percent_of_the_mean_size": 1.8, "mean_absolute_difference_in_changes_between_members_as_percent_of_their_mean_size": 38.3}, "HSE06 against r²SCAN+rVV10": {"on_each_member's_sign": {"agree": 4, "disagree": 0}, "on_each_pair's_order": {"agree": 5, "disagree": 0, "too_close_to_tell": 1}, "mean_difference": 25.8, "mean_absolute_difference_as_percent_of_the_mean_size": 18.1, "mean_absolute_difference_in_changes_between_members_as_percent_of_their_mean_size": 86.3}, "LDA against r²SCAN+rVV10": {"on_each_member's_sign": {"agree": 3, "disagree": 0}, "on_each_pair's_order": {"agree": 2, "disagree": 0, "too_close_to_tell": 1}, "mean_difference": 0.133, "mean_absolute_difference_as_percent_of_the_mean_size": 0.1, "mean_absolute_difference_in_changes_between_members_as_percent_of_their_mean_size": 3.9}}}, {"quantity": "the barrier on the lowest free path found, in meV per formula unit", "methods_and_checks": ["DFT, from structures that the learned potential PET-MAD proposed. Each semilocal functional has its own relaxations, and any other method is a single point on those of r²SCAN+rVV10. A barrier is its top over the starting state, so it leaves out the larger climb from any lower structure on the way. On a free path the rows of atoms needn't reverse in step, so its barrier depends on the cell's size. The main method is r²SCAN+rVV10. The other methods have only the saddle that is highest in the main one. Barriers have no measured values. The nearest checks against measurements follow, for r²SCAN+rVV10. The steepest slope of a uniform reversal's energy against its polarisation, on the route where it's least, against the coercive fields along c of (111) HfO2 films with Ce, Y or Zr: 7.7 times as large on 5 values (mark 50%). This missed our marks. Films switch by nuclei and moving walls."], "members": [{"member": "n = 0 (Hf16Zr16O64)", "r²SCAN+rVV10": 56.8, "r²SCAN": 61.4, "PBEsol": 56.3, "LDA": 55.9}, {"member": "n = 1 (Zr16Hf15CaO63)", "r²SCAN+rVV10": 42.9, "r²SCAN": 43.4, "PBEsol": 41.0, "LDA": 35.8, "HSE06": 41.5}, {"member": "n = 2 (Hf15Zr15Ca2O62)", "r²SCAN+rVV10": 27.0, "r²SCAN": 31.9, "PBEsol": 28.5, "LDA": 27.0, "HSE06": 37.7}, {"member": "n = 3 (Zr15Hf14Ca3O61)", "note": "The polar phase isn't kept in LDA. Not every route had a reversed state to search towards. The free path began as the route with the layers changing roles. Its own record lists a doubt. Of two searches for the stress-free polar phase, before any neutral vacancy was added, the less distorted cell was kept, which lay 24% of the way to another phase or variant. The other, at 41%, was 36 meV per formula unit lower in r²SCAN+rVV10. On the route with the layers changing roles, in r²SCAN+rVV10, r²SCAN and PBEsol, an atom ends on another site than its own, as when it fills a vacancy. That hop is part of the route's energies and of the charge that it moves.", "r²SCAN+rVV10": 0.1, "r²SCAN": 0.2, "PBEsol": 0.5, "HSE06": 0.1}]}, {"quantity": "the polarisation that reverses by the tetragonal structure, in μC/cm²", "methods_and_checks": ["DFT, from structures that the learned potential PET-MAD proposed. Each semilocal functional has its own relaxations, and any other method is a single point on those of r²SCAN+rVV10. The nearest checks against measurements follow, for r²SCAN+rVV10. The polarisation by the tetragonal route, against spontaneous ones inferred from Y-doped HfO2 films: 12% off on 3 values (mark 20%). This met our marks. That polarisation, against √3 times the remanent one of (111) HfO2 films with Ce, Y or Zr: 2.1 times as large on 5 values (mark 20%); the changes are 46% off; 2 of 2 go the right way. This missed our marks. A remanent value counts only the part of a film that is polar and switches."], "members": [{"member": "n = 0 (Hf16Zr16O64)", "r²SCAN+rVV10": 53.8, "r²SCAN": 52.0, "PBEsol": 54.5, "LDA": 56.7}, {"member": "n = 1 (Zr16Hf15CaO63)", "r²SCAN+rVV10": 48.7, "r²SCAN": 47.2, "PBEsol": 49.5, "LDA": 51.4}, {"member": "n = 2 (Hf15Zr15Ca2O62)", "r²SCAN+rVV10": 43.4, "r²SCAN": 42.2, "PBEsol": 44.4, "LDA": 45.4}, {"member": "n = 3 (Zr15Hf14Ca3O61)", "note": "No value, as the reversed state relaxed to a structure nearer to the cubic phase."}], "agreement": {"margin": 0.3, "all methods": {"on_each_member's_sign": {"agree": 3, "disagree": 0}, "on_each_pair's_order": {"agree": 3, "disagree": 0}}, "r²SCAN against r²SCAN+rVV10": {"on_each_member's_sign": {"agree": 3, "disagree": 0}, "on_each_pair's_order": {"agree": 3, "disagree": 0}, "mean_difference": -1.5, "mean_absolute_difference_as_percent_of_the_mean_size": 3.1, "mean_absolute_difference_in_changes_between_members_as_percent_of_their_mean_size": 5.8}, "PBEsol against r²SCAN+rVV10": {"on_each_member's_sign": {"agree": 3, "disagree": 0}, "on_each_pair's_order": {"agree": 3, "disagree": 0}, "mean_difference": 0.833, "mean_absolute_difference_as_percent_of_the_mean_size": 1.7, "mean_absolute_difference_in_changes_between_members_as_percent_of_their_mean_size": 2.9}, "LDA against r²SCAN+rVV10": {"on_each_member's_sign": {"agree": 3, "disagree": 0}, "on_each_pair's_order": {"agree": 3, "disagree": 0}, "mean_difference": 2.53, "mean_absolute_difference_as_percent_of_the_mean_size": 5.2, "mean_absolute_difference_in_changes_between_members_as_percent_of_their_mean_size": 8.7}}}, {"quantity": "the polarisation that reverses across the cation planes, in μC/cm²", "methods_and_checks": ["DFT, from structures that the learned potential PET-MAD proposed. Each semilocal functional has its own relaxations, and any other method is a single point on those of r²SCAN+rVV10. The nearest checks against measurements follow, for r²SCAN+rVV10. The polarisation by the tetragonal route, against spontaneous ones inferred from Y-doped HfO2 films: 12% off on 3 values (mark 20%). This met our marks. That polarisation, against √3 times the remanent one of (111) HfO2 films with Ce, Y or Zr: 2.1 times as large on 5 values (mark 20%); the changes are 46% off; 2 of 2 go the right way. This missed our marks. A remanent value counts only the part of a film that is polar and switches."], "members": [{"member": "n = 0 (Hf16Zr16O64)", "r²SCAN+rVV10": 67.3, "r²SCAN": 68.5, "PBEsol": 67.0, "LDA": 66.7}, {"member": "n = 1 (Zr16Hf15CaO63)", "r²SCAN+rVV10": 66.1, "r²SCAN": 67.1, "PBEsol": 65.7, "LDA": 65.8}, {"member": "n = 2 (Hf15Zr15Ca2O62)", "r²SCAN+rVV10": 64.1, "r²SCAN": 65.0, "PBEsol": 63.9, "LDA": 64.2}, {"member": "n = 3 (Zr15Hf14Ca3O61)", "note": "The polar phase isn't kept in LDA. Its own record lists a doubt. Of two searches for the stress-free polar phase, before any neutral vacancy was added, the less distorted cell was kept, which lay 24% of the way to another phase or variant. The other, at 41%, was 36 meV per formula unit lower in r²SCAN+rVV10.", "r²SCAN+rVV10": 73.2, "r²SCAN": 72.2, "PBEsol": 72.7}], "agreement": {"margin": 0.3, "all methods": {"on_each_member's_sign": {"agree": 4, "disagree": 0}, "on_each_pair's_order": {"agree": 6, "disagree": 0}}, "r²SCAN against r²SCAN+rVV10": {"on_each_member's_sign": {"agree": 4, "disagree": 0}, "on_each_pair's_order": {"agree": 6, "disagree": 0}, "mean_difference": 0.525, "mean_absolute_difference_as_percent_of_the_mean_size": 1.5, "mean_absolute_difference_in_changes_between_members_as_percent_of_their_mean_size": 23.5}, "PBEsol against r²SCAN+rVV10": {"on_each_member's_sign": {"agree": 4, "disagree": 0}, "on_each_pair's_order": {"agree": 6, "disagree": 0}, "mean_difference": -0.35, "mean_absolute_difference_as_percent_of_the_mean_size": 0.5, "mean_absolute_difference_in_changes_between_members_as_percent_of_their_mean_size": 3.5}, "LDA against r²SCAN+rVV10": {"on_each_member's_sign": {"agree": 3, "disagree": 0}, "on_each_pair's_order": {"agree": 3, "disagree": 0}, "mean_difference": -0.267, "mean_absolute_difference_as_percent_of_the_mean_size": 0.5, "mean_absolute_difference_in_changes_between_members_as_percent_of_their_mean_size": 21.9}}}]}